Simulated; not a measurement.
{"property": "XPS core-level shifts at a defect", "host": "bixbyite In₂O₃", "formula": "In2O3", "space_group": "Ia-3", "defect": "Zn on a site of In next to a vacancy of O", "symbol": "Zn_In–v_O(+1)", "charge": 1, "series": ["Core-level shifts of Zn in bixbyite In₂O₃", "Core-level shifts of the host's atoms around a guest on a site of In next to a vacancy of O in bixbyite In₂O₃"], "method": "Every value is calculated by DFT, and not measured, in the plane-wave PAW program VASP 6.6.1. The cell has 160 sites, on a lattice from r²SCAN in our DFT code, with one mean-value k-point, a cutoff of 410 eV, a finer grid for the density than usual and the PAW files In_d, O and Zn. The start is the lowest state of this charge in an earlier search of many sites, shapes and spins, in r²SCAN and HSE06. Its relaxation is in the meta-GGA r²SCAN, as a closed shell. That state's bonds, charges and core levels are used to choose at most three atoms, within 5.5 Å of the defect. On that structure, r²SCAN, the screened hybrid HSE06 and the GGA PBEsol give each one's binding energy as the difference of two total energies (ΔSCF), without and with a whole core hole. Its electron leaves the cell, the valence electrons relax, and the atoms and the other core electrons are held. The hole has no spin, and there is no spin–orbit coupling. Such an energy holds a constant of the PAW file, so only its shift is given, from a reference in the same supercell. Our own code aligns each cell with the perfect one by its far atoms' core levels, and takes out the potential of a charged defect's images, as Kumagai and Oba's point charges (Phys. Rev. B 89, 195205) in the crystal's calculated static permittivity. Bader charges are from critic2, with the smooth valence density summed in the whole density's basins, so they can differ from all-electron ones. The warm-ups start from neutral atoms' density, which in a charged cell draws a harmless warning from VASP's mixer (BRMIX).", "definitions": "A positive shift is to a higher binding energy. It's that between two peaks of one sample, with one Fermi level, in the limit of few defects. A defect that moves the Fermi level also moves all the peaks together, which isn't counted. A charged defect's own potential is counted, with no screening by free carriers or by a nearby defect of the other sign. The initial-state part is from the Kohn–Sham core level in the ground state, and the screening part is the rest, which is negative where the electrons screen the hole better than at the reference. The final state is the one that an SCF with a closed shell reached, and there are no satellites, widths or intensities. Few atoms lie beside a dilute defect, so a shift doesn't show that its peak could be seen. A small v is a vacancy.", "lab_check": "This method missed its lab check, whose mark was a mean miss of 25%. On 36 shifts of a host's atom with one or two known bonds changed, r²SCAN's mean miss was 0.63 eV, or 56% of the measured shifts' mean size (59% in HSE06 and 52% in PBEsol). Of the 34 that were measured at 0.3 eV or more, it gave 33 the right sign and 1 almost no shift, but it gave the smaller shift of Si–H in silicon the wrong sign. All are lines of O, C, Si, Ge or As, so no metal's line was checked, and none was measured at a lone defect in a bulk crystal. They are of the same bond at a surface, at an interface or in a film, where its strain, screening and charge differ. Our shift was too large in 13 of the 14 where our defect was charged (mostly O–H), and too small in 15 of the 22 where it was neutral. On 6 shifts between two forms of a guest, mostly in heavily doped or implanted samples, r²SCAN's mean miss was 2.55 eV (89%), with every sign right. Most of that miss is from two shifts in SiO₂ between forms of opposite charge, which it made about 2.5 times too large.", "known_error": "In our tests in r²SCAN, a cell about twice as large moved 35 shifts at 16 charged defects by a mean 0.02 eV (1.5% of their mean size) and at most 0.08, and 12 shifts at 6 neutral ones by a mean 0.04 eV (6%) and at most 0.15, at a deep defect in silicon. A cutoff of 600 eV with harder PAW files for the light elements moved 20 shifts by a mean 0.01 eV (0.7%). Like atoms' core levels in the perfect cells differ by up to 0.04 eV, and mostly by under 0.01, so a shift of under 0.1 eV means little. Searching 61 defects again, with three times the random moves, found a lower state at 7 of their 183 stable charges (4%).", "lines": [{"line": "Zn 2p", "atom": "Zn1", "which": "the defect's own Zn", "neighbours_in_r²SCAN": "5 O at 2.01 to 2.17 Å", "Bader_charge_in_r²SCAN_e": 1.31, "against": "the line of Zn_In(-1) in the same crystal", "shift_eV": {"r²SCAN": 0.97, "HSE06": 1.01, "PBEsol": 0.96}, "agreement_between_methods": "The three methods agree on the sign. They span 0.05 eV, or 5% of their mean size.", "parts_in_r²SCAN_eV": {"initial_state": 1.17, "screening": -0.2}, "alignment_and_images_included_in_r²SCAN_eV": 0.54, "reference_sites_in_r²SCAN": [{"neighbours": "6 O at 2.16 to 2.17 Å", "Bader_charge_e": 1.36}]}, {"line": "O 1s", "atom": "O4", "which": "the O whose bonds the defect changes most, or one of several such, which is on or near a site of its own, 2.1 Å from the nearest part of the defect", "neighbours_in_r²SCAN": "1 Zn at 2.08 Å and 3 In at 2.12 to 2.28 Å", "Bader_charge_in_r²SCAN_e": -1.27, "against": "the line of O in the perfect crystal", "shift_eV": {"r²SCAN": 0.44, "HSE06": 0.45, "PBEsol": 0.43}, "agreement_between_methods": "The three methods agree on the sign. They span 0.02 eV, or 5% of their mean size.", "parts_in_r²SCAN_eV": {"initial_state": 0.58, "screening": -0.14}, "alignment_and_images_included_in_r²SCAN_eV": 0.15, "reference_sites_in_r²SCAN": [{"neighbours": "4 In at 2.13 to 2.23 Å", "Bader_charge_e": -1.29}]}, {"line": "In 3d", "atom": "In8", "which": "the In whose bonds the defect changes most, or one of several such, which is on or near a site of its own, 2.4 Å from the nearest part of the defect", "neighbours_in_r²SCAN": "5 O at 2.09 to 2.15 Å", "Bader_charge_in_r²SCAN_e": 1.87, "against": "the line of In on the same kind of site in the perfect crystal", "shift_eV": {"r²SCAN": 0.82, "HSE06": 0.88, "PBEsol": 0.78}, "shift_from_the_mean_line_of_all_its_sites_eV": {"r²SCAN": 0.78, "HSE06": 0.83, "PBEsol": 0.75}, "agreement_between_methods": "The three methods agree on the sign. They span 0.10 eV, or 12% of their mean size.", "parts_in_r²SCAN_eV": {"initial_state": 0.88, "screening": -0.06}, "alignment_and_images_included_in_r²SCAN_eV": 0.14, "reference_sites_in_r²SCAN": [{"is_this_atom's": true, "share": 0.25, "neighbours": "6 O at 2.18 Å", "Bader_charge_e": 1.94, "shift_from_the_mean_eV": -0.04}, {"share": 0.75, "neighbours": "6 O at 2.13 to 2.23 Å", "Bader_charge_e": 1.94, "shift_from_the_mean_eV": 0.01}]}], "structure_in_r²SCAN": {"shape": "One Zn lies on a 6-fold site of In, with 5 O at 2.01 to 2.17 Å. A 4-fold site of O is empty, 2.36 Å from the Zn. The site of In that holds Zn is of kind 2 of 2, which has 6 O at 2.13 to 2.23 Å in the perfect crystal.", "largest_force_eV_per_Å": 0.02, "nearest_and_most_shifted_atoms": {"columns": "atom, x, y and z (Å from the defect's middle), Bader charge (e), and initial-state shift (eV; In 3d, O 1s and Zn 2p) from its own site in the perfect crystal, or for one of the defect's own atoms from its reference", "rows": ["Zn1 -0.852 0.534 -0.619 +1.31 +1.17", "O2 0.813 1.275 -1.464 -1.29 +0.24", "O3 -1.951 1.873 -1.719 -1.28 +0.04", "O4 -1.639 -0.923 0.647 -1.27 +0.58", "O5 -1.478 -0.901 -2.098 -1.28 -0.04", "O6 -1.442 1.782 1.054 -1.28 +0.03", "In7 -0.404 -1.826 2.114 +1.87 +0.62", "In8 2.321 0.482 2.188 +1.87 +0.88", "In9 2.350 -2.289 -0.253 +1.87 +0.77", "O10 0.823 -3.138 1.014 -1.28 +0.83", "O11 3.449 -0.940 1.060 -1.27 +0.89", "O12 1.215 -0.983 3.264 -1.27 +0.79", "In13 -2.887 0.424 -3.032 +1.95 +0.05", "In14 -0.362 2.590 -2.993 +1.93 +0.20", "In15 -2.866 2.961 -0.148 +1.94 +0.10", "In16 -2.820 -2.067 -0.834 +1.93 +0.26", "O17 3.584 -3.743 0.653 -1.28 +0.55"]}, "references": {"Zn_In(-1)": "One Zn lies on a 6-fold site of In, with 6 O at 2.16 to 2.17 Å. The site of In that holds Zn is of kind 1 of 2, which has 6 O at 2.18 Å in the perfect crystal."}, "primitive_cell_Å": ["5.0785 5.0785 5.0785", "5.0785 -5.0785 -5.0785", "-5.0785 5.0785 -5.0785"], "supercell_matrix": [[-1, 1, 0], [-1, -1, -2], [-1, -2, -1]], "nearest_image_Å": 14.4}, "run_times": ["r²SCAN relaxation in VASP, with core levels and a triplet's single point, 2 runs (159 to 160 atoms): 1,009 to 1,408 s each on 16 vCPUs (AMD EPYC, Intel Xeon).", "r²SCAN relaxation of the perfect cell in VASP, with core levels (160 atoms): 517 s on 16 vCPUs (AMD EPYC).", "r²SCAN single point in VASP, and its Bader charges in critic2, 3 runs (159 to 160 atoms): 517 to 1,088 s each on 16 vCPUs (Intel Xeon).", "r²SCAN single points without a core hole and with each, in VASP, from a semilocal warm-up, 4 runs (159 to 160 atoms): 1,301 to 4,435 s each on 16 vCPUs (AMD EPYC, Intel Xeon).", "HSE06 single point without a core hole, in VASP, from a semilocal warm-up, 3 runs (159 to 160 atoms): 1,719 to 2,086 s each on 16 vCPUs (AMD EPYC).", "HSE06 single point with a core hole, in VASP, from a semilocal warm-up, 7 runs (159 to 160 atoms): 1,604 to 2,900 s each on 16 vCPUs (AMD EPYC, Intel Xeon).", "PBEsol single points without a core hole and with each, in VASP, from a semilocal warm-up, 4 runs (159 to 160 atoms): 456 to 1,087 s each on 16 vCPUs (AMD EPYC).", "PBEsol single point without a core hole, in VASP, from a semilocal warm-up (160 atoms): 293 s on 16 vCPUs (Intel Xeon)."]}